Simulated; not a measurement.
{"formula": "YSc6Mg", "space_group": "P-6m2", "property": "a calculation that gave no result", "of": {"calculation": "magnetocrystalline anisotropy", "settings": {"functional": "r2SCAN", "self-consistent": false}}, "method": {"name": "magnetocrystalline anisotropy, for the crystal as relaxed in r²SCAN", "program": "dft"}, "notes": ["The remaining notes are on the crystal's structure and ground state.", "r²SCAN can give a metal moments that are too large, or that the real one lacks, and can choose the wrong order."], "structure": {"cell": {"a": 6.66, "c": 5.38}, "sites": [["Y", "1a", 0, 0, 0], ["Sc", "3j", 0.5, 0.5, 0], ["Sc", "3k", 0.8319, 0.1681, 0.5], ["Mg", "1d", "1/3", "2/3", 0.5]], "relaxed_in": "r²SCAN", "starting_structure": "a calculated one from the Alexandria database"}, "ground_state": {"method": "r²SCAN", "program": "dft", "energy_above_hull_meV_per_atom": 88, "magnetic_order": "ferromagnetic"}, "notes_on_the_results": {"notes": ["The anisotropy is not settled, since the spins' response to spin–orbit coupling could not be solved."]}, "run_times": {"this_calculation": ["r²SCAN single point with force-theorem magnetic anisotropy, stopped by an error (8 atoms, 252 k-points, spin-polarised): 33 s on 16 vCPUs (Intel Xeon)."]}}